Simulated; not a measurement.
{"subject": "Segregation of C in place of Si to the coincidence interface of tetragonal MoSi2(110) with Si-terminated 3C-SiC(111)", "series": ["Guests in place of Si at the coincidence interface of tetragonal MoSi2(110) with Si-terminated 3C-SiC(111), in which the guest changes", "C in place of Si at the interfaces of MoSi2 (C11b), in which the other material or the faces that meet changes"], "method": "Plane-wave PAW r²SCAN, at a cutoff of 450 eV, with no spin–orbit coupling, zero-point energy or entropy. The periodic cell has 144 sites and one guest for every 0.71 nm² of the interface, 9.0 Å from its images. Its size is fixed, and its second interface, whose atoms are held, is 13.5 Å away across the MoSi2. The learned potential PET-MAD proposed forms at the interface from 73 starts. r²SCAN relaxed 9 of those forms, mostly the likeliest to be lowest. The perfect crystal, in a cell of 81 sites, was searched likewise. Throughout, the perfect crystal included, the guest replaces one Si atom. It may prefer another sort of site, which isn't compared here. A guest beside a vacancy wasn't tried, and a large one may lie lower there. Nor was it tried on the sites of the SiC or inside that, where it may lie lower. Relaxations ran to 0.015 eV/Å, looser than the program's default, on 6 k-points with a Gaussian smearing of 0.25 eV. Each energy is a single point on 35 k-points, at a smearing of 0.15 eV, with a search for lower electronic states, extrapolated to no smearing. In those the program solves a few k-points and interpolates to the rest, which isn't its default, and the search's trials take a coarser mesh. The other cells' meshes are about as dense. The other methods are such single points on r²SCAN's lowest structures, scaled to their own volume of MoSi2: PBEsol (390 eV, lengths × 0.9978) and RPBE (390 eV, lengths × 1.0101). Neighbours are an element's atoms up to 1.25 times as far as its nearest. A Bader charge is left out where the program warned that the basins are ill-defined. A segregation energy is a form's energy less that of the guest's lowest form in the perfect crystal, so a negative one means that the interface binds it. The perfect crystal's lowest form was also relaxed in r²SCAN in a cell of 432 sites. That changes its lowest energy by -0.02 eV in r²SCAN, -0.01 eV in PBEsol and -0.01 eV in RPBE, and the segregation energies count from there. Whether the guest would dissolve or precipitate isn't tested.", "known_errors": "In our tests on 6 cases at interfaces, twice the area moved the lowest segregation energy by 0.04 eV on average (8% of the mean size, and at most 0.11 eV), and the change in the work of separation by 0.07 eV on average (8% of the mean size, and at most 0.18 eV). Harder searches on other potentials found a form over 0.05 eV lower, in the bulk or at the interface, in none of 20 random cases, and on the faces in 4 of 20. None of those tests had a compound wire or SiO2. In MoSi2 and WSi2 a defect's energy can converge slowly with the cell's size. So a weak binding's sign may differ at a lower coverage. ", "lab_check": "Too few measurements could be compared to pass or fail our segregation energies at interfaces. Against the only one, a loosely measured enthalpy at Al's interface with Al₂O₃, r²SCAN bound the guest too weakly, by 57% of the measured size.", "clean_interface": {"method": "r²SCAN", "surface_cells_of_wire_and_partner": [4, 9], "angle_between_their_shortest_lattice_vectors_deg": 0.1, "wire_strain_percent": 0, "partner_principal_strains_percent": [-2.0, -2.3], "wire_thickness_A": 13.5, "partner_thickness_A": 10.5, "wire_atoms_in_a_full_layer": 12, "wire_atoms_added_at_the_interface": 0, "wires_outer_layers": [{"atoms": 12, "spacing_from_the_partners_first_layer_A": 2.42}], "pairs_across_the_interface": {"Mo-C": {"shortest_A": 3.04}, "Mo-Si": {"shortest_A": 2.52, "within_3.18_A": {"pairs_per_nm2": 9.9, "mean_A": 2.78}}, "Si-C": {"shortest_A": 3.09}, "Si-Si": {"shortest_A": 2.34, "within_2.66_A": {"pairs_per_nm2": 2.8, "mean_A": 2.4}}}, "work_of_separation_J_m2": 3.28, "work_of_parting_one_layer_within_the_wire_J_m2": 4.05, "found_by": "learned potentials' searches over translations and the number of the wire's formula units, with the lowest forms relaxed in r²SCAN. The orientation and termination were chosen, and the interface was kept sharp."}, "doubts": ["Some of these results are doubtful; see the notes after them."], "in_the_perfect_crystal": [{"form": "in place of Si", "r²SCAN": {"site_without_the_guest": {"neighbours": "9 Si at a mean 2.88 Å and 5 Mo at a mean 2.60 Å", "Voronoi_volume_A3": 13.4}, "guest_off_that_site_A": 0.59, "guest_to_neighbours_A": {"Si": [2.06], "Mo": [2.32, 2.32, 2.32, 2.32]}, "guest_Voronoi_volume_A3": 12.5, "largest_move_of_the_host_A": 0.07, "guest_Bader_charge_e": -1.3}}], "at_the_interface": [{"form": "in place of Si, 0.5 Å from the plane", "such_places_per_nm2": 1.41, "note": "The guest has parted from the site that it emptied or the atom that it pushed out, so this is two defects.", "r²SCAN": {"site_without_the_guest": {"neighbours": "6 Si at a mean 2.69 Å, 4 Mo at a mean 2.62 Å and 3 C at a mean 3.52 Å", "Voronoi_volume_A3": 14.2}, "guest_off_that_site_A": 3.54, "guest_to_neighbours_A": {"Si": [1.81, 1.81, 1.83], "Mo": [2.38, 2.5]}, "guest_Voronoi_volume_A3": 10.5, "largest_move_of_the_host_A": 0.47, "guest_Bader_charge_e": -2.6, "segregation_energy_eV": -2.03}}, {"form": "in place of Si, 0.6 Å from the plane", "such_places_per_nm2": 1.41, "r²SCAN": {"site_without_the_guest": {"neighbours": "8 Si at a mean 2.81 Å, 4 Mo at a mean 2.59 Å and 2 C at a mean 3.50 Å", "Voronoi_volume_A3": 14.2}, "guest_off_that_site_A": 1.25, "guest_to_neighbours_A": {"Si": [1.82, 1.87], "Mo": [2.16, 2.36]}, "guest_Voronoi_volume_A3": 13.4, "largest_move_of_the_host_A": 0.27, "guest_Bader_charge_e": -2.11, "segregation_energy_eV": -1.93}}, {"form": "in place of Si, 0.6 Å from the plane", "such_places_per_nm2": 1.41, "r²SCAN": {"site_without_the_guest": {"neighbours": "7 Si at a mean 2.74 Å, 4 Mo at a mean 2.61 Å and 1 C at a mean 3.15 Å", "Voronoi_volume_A3": 14.1}, "guest_off_that_site_A": 1.47, "guest_to_neighbours_A": {"Si": [1.79, 1.84], "Mo": [2.09, 2.53]}, "guest_Voronoi_volume_A3": 13.5, "largest_move_of_the_host_A": 0.31, "guest_Bader_charge_e": -2.17, "segregation_energy_eV": -1.77}}, {"form": "in place of Si, 0.8 Å from the plane", "such_places_per_nm2": 1.41, "r²SCAN": {"site_without_the_guest": {"neighbours": "8 Si at a mean 2.83 Å, 4 Mo at a mean 2.60 Å and 3 C at a mean 3.67 Å", "Voronoi_volume_A3": 14.3}, "guest_off_that_site_A": 1.2, "guest_to_neighbours_A": {"Si": [1.82, 1.93], "Mo": [2.17, 2.39, 2.71]}, "guest_Voronoi_volume_A3": 13.3, "largest_move_of_the_host_A": 0.28, "guest_Bader_charge_e": -2.15, "segregation_energy_eV": -1.7}}, {"form": "in place of Si, 0.6 Å from the plane", "such_places_per_nm2": 1.41, "r²SCAN": {"site_without_the_guest": {"neighbours": "5 Si at a mean 2.60 Å and 4 Mo at a mean 2.66 Å", "Voronoi_volume_A3": 14.3}, "guest_off_that_site_A": 0.91, "guest_to_neighbours_A": {"Si": [1.86, 1.86], "Mo": [2.25, 2.36]}, "guest_Voronoi_volume_A3": 13.4, "largest_move_of_the_host_A": 0.23, "guest_Bader_charge_e": -2.04, "segregation_energy_eV": -1.57}}, {"form": "in place of Si, 0.6 Å from the plane", "such_places_per_nm2": 1.41, "r²SCAN": {"site_without_the_guest": {"neighbours": "5 Si at a mean 2.61 Å and 4 Mo at a mean 2.61 Å", "Voronoi_volume_A3": 14.3}, "guest_off_that_site_A": 1.18, "guest_to_neighbours_A": {"Si": [1.88, 1.91], "Mo": [2.25, 2.28]}, "guest_Voronoi_volume_A3": 13.2, "largest_move_of_the_host_A": 0.2, "guest_Bader_charge_e": -1.99, "segregation_energy_eV": -1.55}}, {"form": "off its site, 0.2 Å from the plane, with one Si site left empty 2.0 Å away", "such_places_per_nm2": 1.41, "r²SCAN": {"site_without_the_guest": {"neighbours": "8 Si at a mean 2.80 Å, 4 Mo at a mean 2.59 Å and 1 C at a mean 3.09 Å", "Voronoi_volume_A3": 13.9}, "guest_off_that_site_A": 1.98, "guest_to_neighbours_A": {"Si": [1.78, 1.9], "Mo": [2.39, 2.47]}, "guest_Voronoi_volume_A3": 12.5, "largest_move_of_the_host_A": 0.52, "guest_Bader_charge_e": -2.23, "segregation_energy_eV": -0.95}}, {"form": "in place of Si, 1.4 Å from the plane (the roomiest site)", "such_places_per_nm2": 1.41, "r²SCAN": {"site_without_the_guest": {"neighbours": "4 Mo at a mean 2.63 Å, 7 Si at a mean 2.77 Å and 3 C at a mean 3.53 Å", "Voronoi_volume_A3": 14.4}, "guest_off_that_site_A": 1.08, "guest_to_neighbours_A": {"Si": [1.91], "Mo": [2.07, 2.09, 2.17]}, "guest_Voronoi_volume_A3": 13.1, "largest_move_of_the_host_A": 0.42, "segregation_energy_eV": -0.63}}, {"form": "in place of Si, 3.5 Å from the plane (the tightest site)", "such_places_per_nm2": 1.41, "r²SCAN": {"site_without_the_guest": {"neighbours": "5 Mo at a mean 2.58 Å and 8 Si at a mean 2.82 Å", "Voronoi_volume_A3": 13.1}, "guest_off_that_site_A": 0.73, "guest_to_neighbours_A": {"Si": [2.02], "Mo": [2.13, 2.18, 2.3, 2.3]}, "guest_Voronoi_volume_A3": 11.9, "largest_move_of_the_host_A": 0.16, "guest_Bader_charge_e": -1.36, "segregation_energy_eV": -0.34}}], "lowest_form": {"segregation_energy_eV": {"r²SCAN": -1.93, "PBEsol": -1.37, "RPBE": -1.61}, "agreement": "The methods agree on the sign. In r²SCAN, PBEsol and RPBE the interface binds the guest. They span 0.56 eV, or 29% of the largest."}, "cohesion": {"method": "The cell is parted between its two materials by 13 Å of vacuum, with a dipole correction, and relaxed. The change in the work of separation is the guest's energy on the faces less that in its lowest form at the interface (Rice and Wang's measure), so a positive one strengthens it and a negative one embrittles it. This is ideal brittle parting, with no plasticity, and it matters only as far as the guest gathers there. r²SCAN relaxed 5 of the potential's forms on the faces. The two materials stay joined at the cell's second interface.", "lab_check": "This sort missed its lab check, of the sign of a guest's effect on adhesion. With the guest in the lowest form that counted on either face, r²SCAN (in some cases r²SCAN+rVV10) had the right sign in 12 of 13 cases where it lowers a measured adhesion, and in 6 of 11 where it raises one (3 of 11 before we found values on oxides' faces unsound, and stopped counting them). With the guest kept on the wire's face those were 9 of 13 and 9 of 11. Most of the measurements are loose, and a bare face can be far more reactive than a real one.", "doubts": ["Some of these results are doubtful; see the notes after them."], "with_the_guest_on_the_face_of_the_wire": {"form": "in place of Si, in the outermost plane of the face of MoSi2", "r²SCAN": {"site_without_the_guest": {"neighbours": "4 Si at a mean 2.61 Å and 4 Mo at a mean 2.61 Å"}, "guest_off_that_site_A": 0.99, "guest_to_neighbours_A": {"Si": [1.85], "Mo": [2.12, 2.12, 2.25]}, "largest_move_of_the_host_A": 0.3, "guest_Bader_charge_e": -1.7, "change_in_work_function_eV": 0.13, "segregation_energy_eV": -1.53}, "change_in_work_of_separation_eV_per_guest": {"r²SCAN": 0.4, "PBEsol": 0.06, "RPBE": 0.1}, "at_this_coverage": {"r²SCAN": {"J_m2": 0.09, "percent_of_the_clean_work": 2.8}}, "agreement": "The methods agree on the sign. In r²SCAN, PBEsol and RPBE it raises the work of this parting, which isn't the easiest. They span 0.34 eV, or 85% of the largest."}, "with_the_guest_on_the_face_of_the_other_material": {"form": "0.8 Å beyond the outermost plane of the face of SiC, with one Si site left empty on the other face", "r²SCAN": {"site_without_the_guest": {"neighbours": "4 Si at a mean 2.61 Å and 4 Mo at a mean 2.61 Å"}, "guest_to_neighbours_A": {"C": [1.71], "Si": [1.9, 1.9, 1.91]}, "largest_move_of_the_host_A": 0.25, "guest_Bader_charge_e": -1.76, "change_in_work_function_eV": -1.33, "segregation_energy_eV": -2.37}, "change_in_work_of_separation_eV_per_guest": {"r²SCAN": -0.45, "PBEsol": -0.86}, "at_this_coverage": {"r²SCAN": {"J_m2": -0.1, "percent_of_the_clean_work": -3.1}}}, "notes_on_the_results": {"doubts": ["In r²SCAN, PBEsol and RPBE, on the faces, the cell without the guest is magnetic, and the guest can change its moments."]}}, "structure": {"about": "The lowest form at the interface, relaxed in r²SCAN, in Å, from the guest outwards. The interface is normal to z.", "cell": [[9.035, 0.0, 0.0], [4.496, 7.837, 0.0], [-0.496, 0.055, 24.047]], "atoms": "C 0.00 0.00 0.00; Si 1.42 -0.81 -0.80; Si -0.12 -0.20 1.85; Mo -0.93 -1.87 -0.57; Mo 1.25 1.87 -0.68; C -0.15 1.51 2.53; C 1.38 -1.12 2.47; Si 0.12 1.26 -2.82; Si 0.13 -1.34 -2.87; C -1.60 -1.11 2.51; Si 1.36 2.34 1.79; Si -3.21 -0.61 -0.58; Si -0.99 3.18 -0.52; Si 2.91 -0.29 1.84; Si -1.64 2.39 1.89; Mo -2.13 -0.06 -2.88; Si 1.33 -3.30 -0.42; Si 3.51 0.59 -0.59; Si -3.10 -0.25 1.87; Si 1.34 -2.90 1.91; Si -1.58 -2.86 1.85; Mo 2.44 -0.03 -2.87; Mo -3.37 1.96 -0.46; C 2.89 1.47 2.48; Si -2.11 2.52 -2.71; C -3.13 1.49 2.52; Si -2.07 -2.64 -2.79; Si 2.40 2.57 -2.82; C -0.13 -3.76 2.59; Si 2.45 -2.67 -2.81; Si -0.15 1.48 4.40; Si -3.21 -3.32 -0.63; Si 1.37 -1.14 4.38; Si 3.51 3.19 -0.55; Mo 0.15 3.87 -2.83; Si -1.63 -1.14 4.41; Si -0.97 0.63 -5.10; C 1.36 0.60 5.01; Si 1.32 -0.67 -5.10; C -1.64 0.60 5.05; Si 4.40 2.38 1.88; Si -4.34 -1.35 -2.83; C -4.61 -1.11 2.51; C -3.13 -3.73 2.43; C -0.13 -2.02 5.06; Si 2.88 1.47 4.39; Mo -0.95 -1.99 -5.09; Mo 1.30 1.93 -5.09; Si 4.70 1.29 -2.80; Si -3.15 1.48 4.43; Si -4.68 -2.84 1.79; Mo -5.42 -2.02 -0.66; Si -0.14 -3.76 4.44; C -0.15 3.22 5.02; Si -3.20 -0.67 -5.07; Si -0.96 3.24 -5.06; C 2.88 -2.01 5.02; Si 1.31 -3.30 -5.07; Si 3.56 0.63 -5.10; C -3.14 -2.01 5.03; Mo -3.22 1.94 -5.08; Si -4.64 -1.13 4.40; Si -3.14 -3.75 4.36; C 2.85 3.21 5.05; Mo 4.67 3.89 -2.79; C 4.38 0.60 5.04; Si -3.22 -3.30 -5.08; Si 3.57 3.25 -5.06; Si 1.35 0.59 6.90; Si -1.66 0.59 6.92; Si -0.15 -2.04 6.95; Si 0.18 -1.32 -7.35; Si 0.19 1.30 -7.37; C -0.16 -0.29 7.55; Si -0.16 3.20 6.91; C -6.15 -3.72 2.53; Mo -2.07 -0.01 -7.34; Mo -5.47 -1.98 -5.10; Mo 2.45 -0.01 -7.34; Si 2.85 -2.03 6.91; Si -3.16 -2.02 6.92; C 1.34 2.32 7.55; C 2.85 -0.29 7.52; Si -2.08 2.59 -7.34; Si -2.06 -2.62 -7.36; C -1.68 2.33 7.55; Si 2.42 2.59 -7.35; Si 2.84 3.20 6.96; Si 2.47 -2.61 -7.36; C -3.15 -0.28 7.56; Si 4.36 0.59 6.93; C 1.36 -2.89 7.60; Mo 0.20 -3.93 -7.32; C -1.67 -2.89 7.61; C 5.87 3.21 5.07; Si -6.16 -3.75 4.41; Si -4.33 -1.32 -7.34; Si 4.72 1.30 -7.35; C 4.34 2.31 7.62; C -4.67 -2.90 7.51; Mo -4.32 -3.93 -7.34; Si -0.15 -0.30 9.43; Si 5.84 3.20 6.96; Si -0.94 0.65 -9.67; Si 1.34 -0.63 -9.65; Si 1.31 2.30 9.44; Si 2.83 -0.30 9.39; Mo -0.92 -1.96 -9.57; Si -1.68 2.33 9.43; Mo 1.32 1.96 -9.60; Si -3.15 -0.28 9.45; Si 1.33 -2.91 9.53; C -0.20 1.43 10.00; Si -1.68 -2.92 9.55; Si 1.34 -3.26 -9.56; Si -3.16 -0.64 -9.68; Si -0.92 3.26 -9.65; C 1.36 -1.14 10.11; Si 3.57 0.62 -9.61; C -1.65 -1.14 10.18; Mo 3.60 -1.96 -9.57; C 2.78 1.39 10.12; Si -3.21 -3.26 -9.61; Si 3.59 3.27 -9.56; Si 4.32 2.31 9.56; C -3.15 1.45 10.18; C -0.18 -3.79 10.11; Si -4.69 -2.92 9.39; C -4.68 -1.17 9.94; C -3.25 -3.80 10.11; Mo 5.84 1.96 -9.57; Si -0.26 1.39 11.89; Si 0.18 -1.33 -11.93; Mo -2.04 0.02 -11.85; Mo 2.49 0.00 -11.88; Si -2.07 -2.63 -11.79; Si 2.50 -2.59 -11.76; Mo 0.24 -3.89 -11.70; Si 2.49 2.64 -11.81; Si -2.10 2.61 -11.93; C -6.15 -3.78 10.11; Si 4.69 1.31 -11.79; Si -4.76 -1.22 11.82; Mo -4.30 -3.88 -11.88"}, "notes_on_the_results": {"doubts": ["A form at the interface that relaxed about 0.1 eV lower isn't counted, since in it the guest and another defect lie apart."]}, "run_times": ["relaxations with the learned potential PET-MAD, which propose the guest's sites, 3 runs (81 to 144 atoms): 62 to 199 s each on 16 vCPUs (AMD EPYC, Intel Xeon).", "r²SCAN relaxation, 24 runs (81 to 144 atoms): 51 to 1,013 s each on 8 vCPUs (AMD EPYC, AMD EPYC 9755, Intel Xeon).", "r²SCAN single point, with a search for lower electronic states, in the DFT code, 4 runs (81 atoms): 231 to 310 s each on 8 vCPUs (AMD EPYC).", "PBEsol stresses of the perfect crystal, for its lattice, in the DFT code (3 atoms): 20 s on 16 vCPUs (AMD EPYC).", "PBEsol single point, with a search for lower electronic states, in the DFT code, 4 runs (81 atoms): 141 to 569 s each on 8 vCPUs (AMD EPYC, Intel Xeon).", "RPBE stresses of the perfect crystal, for its lattice, in the DFT code (3 atoms): 19 s on 16 vCPUs (AMD EPYC).", "RPBE single point, with a search for lower electronic states, in the DFT code, 4 runs (81 atoms): 165 to 194 s each on 8 vCPUs (AMD EPYC, Intel Xeon).", "r²SCAN single point, with a search for lower electronic states, in the DFT code, 9 runs (144 atoms): 319 to 939 s each on 16 vCPUs (AMD EPYC, Intel Xeon).", "r²SCAN single point, with a search for lower electronic states, in the DFT code, 5 runs (144 to 432 atoms): 32 to 104 s each on one H100.", "PBEsol single point, with a search for lower electronic states, in the DFT code, 2 runs (144 atoms): 138 to 190 s each on 16 vCPUs (AMD EPYC, Intel Xeon).", "RPBE single point, with a search for lower electronic states, in the DFT code, 2 runs (144 atoms): 171 to 258 s each on 16 vCPUs (AMD EPYC, Intel Xeon).", "r²SCAN single point, with a search for lower electronic states, in the DFT code (144 atoms): 88 s on one H200.", "PBEsol single point, with a search for lower electronic states, in the DFT code, 4 runs (144 to 432 atoms): 22 to 88 s each on one H100.", "PBEsol single point, with a search for lower electronic states, in the DFT code (144 atoms): 44 s on one H200.", "RPBE single point, with a search for lower electronic states, in the DFT code, 4 runs (144 to 432 atoms): 31 to 53 s each on one H100.", "RPBE single point, with a search for lower electronic states, in the DFT code (144 atoms): 50 s on one H200.", "rev-vdW-DF2 stresses of the perfect crystal, for its lattice, in the DFT code (3 atoms): 36 s on 16 vCPUs (Intel Xeon).", "rev-vdW-DF2 single point, with a search for lower electronic states, in the DFT code, 2 runs (81 atoms): 114 to 119 s each on 8 vCPUs (AMD EPYC).", "r²SCAN relaxation (432 atoms): 15 s on one H100.", "rev-vdW-DF2 single point, with a search for lower electronic states, in the DFT code, 2 runs (432 atoms): 28 to 34 s each on one H100."]}